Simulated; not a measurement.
{"formula": "Cu2ZnSiSe3S", "space_group": "Cm", "property": "electric field gradients and quadrupole couplings", "method": {"name": "r²SCAN", "program": "dft", "known_error": "In our tests on 74 crystals, 83 quadrupole couplings of various elements lay typically 10% from the measured ones, and within 25% four times in five, though small ones can be far off."}, "notes": ["The gradients are for atoms at rest. Vzz is the tensor's principal value of largest size. A coupling is the size of eQVzz/h, for the isotope's tabulated quadrupole moment Q (Stone, IAEA, INDC(NDS)-0833, 2021). A site's number counts its element's sites in the structure's order.", "The remaining notes are on the crystal's structure and ground state.", "r²SCAN puts Cu's and Ag's filled d levels too high, so such a compound's gap is typically 0.6 to 1.1 eV too narrow, and can close."], "caution": "Some of these results are doubtful; see the notes after them.", "values": {"sites": {"Cu": {"Vzz_1e21_V_per_m2": -1.95, "asymmetry": 0.61, "Vzz_axis": "at 33° to its shortest bond (to S)", "isotope": "63Cu", "quadrupole_coupling_size_MHz": 10.4, "highest_NQR_line_MHz": 5.5}, "Zn": {"Vzz_1e21_V_per_m2": 2.77, "asymmetry": 0.01, "isotope": "67Zn", "quadrupole_coupling_size_MHz": 8.17, "highest_NQR_line_MHz": 2.45}, "Si": {"Vzz_1e21_V_per_m2": 0.199, "asymmetry": 0.86}, "Se1": {"Vzz_1e21_V_per_m2": 24.1, "asymmetry": 0.32}, "Se2": {"Vzz_1e21_V_per_m2": 24.1, "asymmetry": 0.57}, "S": {"Vzz_1e21_V_per_m2": 9.96, "asymmetry": 0.42, "isotope": "33S", "quadrupole_coupling_size_MHz": 16.7, "highest_NQR_line_MHz": 8.61}}}, "structure": {"cell": {"a": 7.674, "b": 7.729, "c": 6.656, "beta": 124.82}, "sites": [["Cu", "4b", 0, 0.235, 0], ["Zn", "2a", 0.4854, 0, 0.4802], ["Si", "2a", 0.9984, 0, 0.4817], ["Se", "2a", 0.6321, 0, 0.2303], ["Se", "4b", 0.1197, 0.2372, 0.736], ["S", "2a", 0.1079, 0, 0.2447]], "relaxed_in": "r²SCAN", "starting_structure": "a calculated one from the Open Quantum Materials Database"}, "ground_state": {"method": "r²SCAN", "program": "dft", "energy_above_hull_meV_per_atom": 10, "magnetic_order": "none"}, "notes_on_the_results": {"notes": ["By Löwdin's projections, Cu's d orbitals hold 9.83 electrons, and dxy + dx²−y² − (dxz + dyz)/2 − dz² is 0.00, with z along the axis of Vzz. These counts move charge from anions to cations, so they compare only between sites with like neighbours, and to about 0.03 electron. A positive imbalance makes Vzz more positive, but uneven p orbitals, which aren't counted, often outweigh it.", "Where the asymmetry is near 1, Vzz's sign and axis say little."]}, "run_times": {"this_property": ["r²SCAN single point with electric field gradients (8 atoms, 245 k-points): 26 s on 4 vCPUs (AMD EPYC).", "r²SCAN single point (8 atoms, 245 k-points): 25 s on 4 vCPUs (AMD EPYC).", "Together these used 3.4 vCPU-minutes."]}}